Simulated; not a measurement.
{"formula": "Co5(P2O7)4", "space_group": "P-1", "property": "magnetic ground state among collinear orders", "method": {"name": "r²SCAN+U (U = 2.3 eV on Co)", "program": "dft", "known_error": "On oxides and halides with a U in our tests, it told rightly whether a magnet has a net moment or is an antiferromagnet in 158 of 184, missed measured ordered moments by 0.3 μB on average, and gave an order to 10 of 11 that really have none. Its competing phases and elements may have used any of our builds. Put on one zero, their energies agreed within 0.13 meV per atom in nine of ten, but about one magnetic run in fifty ended in another state."}, "notes": ["The moments are spins alone, and a site's is that within a sphere whose radius is about 0.4 of its atom's shortest bond.", "A label such as Co1 counts that element's sites, in the structure's order.", "In our tests on oxides, the gap in r²SCAN with a U missed measured ones by 0.5 eV on average, and was about as often too wide as too narrow."], "caution": "Some of these results are doubtful; see the notes after them.", "structure": {"cell": {"a": 6.512, "b": 8.095, "c": 10.098, "alpha": 71.89, "beta": 88.9, "gamma": 85.96}, "sites": [["Co", "1a", 0, 0, 0], ["Co", "2i", 0.1595, 0.3717, 0.9421], ["Co", "2i", 0.2223, 0.3854, 0.3828], ["P", "2i", 0.0253, 0.2465, 0.6834], ["P", "2i", 0.2211, 0.0559, 0.2541], ["P", "2i", 0.3051, 0.6795, 0.6998], ["P", "2i", 0.3357, 0.704, 0.9879], ["O", "2i", 0.0396, 0.9326, 0.3282], ["O", "2i", 0.0933, 0.2047, 0.8361], ["O", "2i", 0.1323, 0.5615, 0.7522], ["O", "2i", 0.131, 0.147, 0.1048], ["O", "2i", 0.1616, 0.6209, 0.3473], ["O", "2i", 0.169, 0.5704, 0.0315], ["O", "2i", 0.1956, 0.304, 0.5798], ["O", "2i", 0.2061, 0.1952, 0.3295], ["O", "2i", 0.2545, 0.879, 0.999], ["O", "2i", 0.2447, 0.8446, 0.5808], ["O", "2i", 0.3857, 0.7324, 0.8269], ["O", "2i", 0.4189, 0.9556, 0.2625], ["O", "2i", 0.4628, 0.3573, 0.9368], ["O", "2i", 0.4843, 0.5997, 0.6369]], "relaxed_in": "r²SCAN+U (U = 2.3 eV on Co)", "starting_structure": "a calculated one from the Materials Project"}, "values": {"magnetic_order": "antiferromagnetic", "kind_of_order_is_decided_in_this_method": false, "net_moment_μB_per_formula_unit": 0.0, "site_moments_μB": {"Co1": [3.0, -3.0], "Co2": [2.81, -2.81], "Co3": [2.89, -2.89], "O2": [0.11, -0.11], "O4": [0.11, -0.11], "O5": [0.15, -0.15], "O7": [0.11, -0.11], "O8": [0.18, -0.18], "O9": [0.12, -0.12], "O10": [0.46, -0.46], "O13": [0.07, -0.07], "O14": [0.28, -0.28]}, "list_of_orders": [{"order": "spins opposed in none of the Co1–Co2 pairs at 3.13 Å, all of the Co2–Co2 pairs at 3.26 Å, all of the Co2–Co3 pairs at 4.07 Å and none of the Co3–Co3 pairs at 4.38 Å", "energy_meV_per_magnetic_atom": -8.7}, {"order": "the ground state's order (spins opposed in none of the Co1–Co2 pairs at 3.13 Å, all of the Co2–Co2 pairs at 3.26 Å, none of the Co2–Co3 pairs at 4.07 Å and none of the Co3–Co3 pairs at 4.38 Å)", "energy_meV_per_magnetic_atom": -6.0}, {"order": "spins opposed in all of the Co1–Co2 pairs at 3.13 Å, none of the Co2–Co2 pairs at 3.26 Å, none of the Co2–Co3 pairs at 4.07 Å and none of the Co3–Co3 pairs at 4.38 Å", "energy_meV_per_magnetic_atom": -4.3}, {"order": "parallel spins", "energy_meV_per_magnetic_atom": 0}]}, "ground_state": {"method": "r²SCAN+U", "program": "dft", "energy_above_hull_meV_per_atom": 132}, "notes_on_the_results": {"notes": ["By their coarse meshes of k-points, the list's energies can be several meV off.", "Started from a learned potential's guess instead, DFT relaxes the crystal into another form, with space group P-1 and 13.27 Å³ per atom, which is 3 meV per atom lower. That form is antiferromagnetic, with moments of up to 2.99 μB within atomic spheres.", "Spins are parallel out to 3.13 Å, and opposed in all of the Co2–Co2 pairs at 3.29 Å and in none of the Co2–Co3 pairs at 4.05 Å.", "This is the lowest state found from 39 collinear starts. The list's distances and energies, per Co, are from rougher runs with fewer k-points, on the structure relaxed from parallel spins. With the two compared states relaxed and with the full k-points, this state lies 8.8 meV per Co below parallel spins. The order that is lowest in the list has no final run to set against this one, so the pattern of the opposed spins is in doubt. The list leaves out further states, from −2.9 up.", "The electrons with a U may settle in several states, and this is the lowest that a search found in this cell."]}}